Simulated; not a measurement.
{"formula": "AlV3O9", "space_group": "C2/c", "property": "point defect", "of": {"defect": "Si on V's site", "site": ["V", "4e", 0, 0.4858, 0.25]}, "method": {"name": "HSE06 supercell at one k-point, with the atoms held where r²SCAN left them after a search in PBEsol, and corrected for its size", "program": "VASP 6.6.1, with our DFT code for the band gap and the permittivities, and pydefect 0.10.1 for the correction", "known_error": "Only two deep acceptors' levels were checked, which were 0.06 and 0.13 eV deeper than measured; it binds localised holes less deeply than our study in r²SCAN, by up to 2 eV in the widest gaps."}, "notes": ["This Si has no valence electron left to give once the defect's charge is −1, so at +1 the further holes are on the host's atoms. Only the nearest neighbours are listed, so longer bonds may be left out.", "The remaining notes are on the crystal's structure and ground state.", "In our tests on thirteen oxides of pentavalent V, the gap in r²SCAN was from 13% narrower than the measured one to 30% wider, and more often wider."], "caution": "Some of these results are doubtful; see the notes after them.", "structure": {"cell": {"a": 13.834, "b": 6.854, "c": 9.838, "beta": 125.85}, "sites": [["Al", "4c", 0.25, 0.25, 0], ["V", "4e", 0, 0.4858, 0.25], ["V", "8f", 0.1248, 0.1031, 0.1823], ["O", "4a", 0, 0, 0], ["O", "8f", 0.0734, 0.3337, 0.1939], ["O", "8f", 0.1033, 0.3762, 0.9076], ["O", "8f", 0.1693, 0.0355, 0.8476], ["O", "8f", 0.2333, 0.1294, 0.1586]], "relaxed_in": "r²SCAN", "starting_structure": "a calculated one from the Alexandria database"}, "values": {"host_band_gap_eV": 3.9, "stable_charges": [1, 0, -1], "further_charges_may_be_stable": true, "transition_levels": [{"charges": "+1/0", "above_valence_band_eV": 0.26, "below_conduction_band_eV": 3.63}, {"charges": "0/-1", "above_valence_band_eV": 1.42, "below_conduction_band_eV": 2.48}]}, "ground_state": {"method": "r²SCAN", "program": "our DFT code", "energy_above_hull_meV_per_atom": 7, "magnetic_order": "none"}, "notes_on_the_results": {"notes": ["Charges from +1 to −1 were calculated, in a supercell of 78 atoms whose images lie 9.8 Å apart. There, at one mean-value k-point, away from Γ, VASP relaxed ten defect structures with PBEsol, and then, with r²SCAN, the best at each charge that the defect held. A relaxation stops, often at its first step in the second functional, once it is predicted to gain under 4 meV more in the first or 8 meV in the second, and that gain is counted. One that runs out of steps may have up to 50 meV left. The size correction (after Kumagai and Oba) uses a static permittivity of 8.2 to 9.3 by axis. Of two sites it is on the one that is lowest at a charge of −1, by 0.07 eV in PBEsol. Its other charges were started only there, and on another site its levels may differ.", "VASP then ran HSE06 on four of the defect's structures and on the perfect cell, with the atoms held. Those are the states that were stable in r²SCAN or might become so, and the hybrid hasn't tested any other charge. The valence-band top is the perfect cell's highest level, moved by r²SCAN's step from its k-point to the true top, and the gap of 3.9 eV is HSE06's by our DFT code.", "As the Fermi level rises through the gap, the defect's charge goes from +1 to 0, then −1. (+1/0) lies 0.26 eV above the valence-band top and 3.63 eV below the conduction-band bottom. (0/−1) lies 1.42 eV above the valence-band top and 2.48 eV below the conduction-band bottom.", "Counting from the valence-band top, the study from r²SCAN's energies, in the same gap, has (0/−1) at 1.77 eV. That study's energy at a charge of 0 isn't plain r²SCAN's, whose self-interaction tends to spread a carrier. The trapped hole's energy is taken from its orbital, as calculated in the same structure without that carrier.", "At a charge of −1, it has 4 O at 1.59 to 1.69 Å, where V had 4 O at 1.66 to 1.75 Å. At a charge of 0, with one unpaired electron and 80% of the atoms' spin on two O, it has 4 O at 1.60 to 1.63 Å, where V had 4 O at 1.66 to 1.75 Å. At a charge of +1, it has 4 O at 1.58 to 1.66 Å, where V had 4 O at 1.66 to 1.75 Å, and lies 0.3 Å off the site.", "At a charge of 0, HSE06 leaves a force of 0.8 eV/Å, net of any in the perfect cell, on an atom, so that state might gain up to some tenths of an eV by relaxing. With self-interaction taken out, the study in r²SCAN traps a hole 1.77 eV from the valence-band top, at a charge of 0. Methods can differ by half an eV or more on such a carrier, even on one structure.", "No starting structure put a second hole into the first one's distortion, so a state with two may lie lower than any here, which would deepen its level or add one.", "In the study in r²SCAN, the last hole at a charge of +1 is bound hardly more deeply, if at all, than one that traps itself in the perfect crystal, which gains 0.43 eV with its self-interaction avoided. So it may belong or pass to the host, and that charge may not be stable. In such a compound of V, HSE06's gap may be too wide as well as too narrow, and the levels' depths err with it."]}, "run_times": {"this_property": ["Our DFT code, r²SCAN single point (26 atoms, 30 k-points): 6 s on 4 vCPUs (AMD EPYC 9R45).", "Our DFT code, HSE06 single point with band energies (26 atoms, 30 k-points, bands at 2 k-points): 2.6 min on 16 vCPUs (AMD EPYC).", "Our DFT code, r²SCAN single point with band energies (26 atoms, 60 k-points, bands at 4 k-points): 9 s on 16 vCPUs (AMD EPYC).", "Our DFT code, r²SCAN DFPT Γ-point phonons, permittivity and Born charges with their ground state (26 atoms, 45 k-points, further k-points of its own for the field's response): 61 s on 16 vCPUs (AMD EPYC).", "pydefect, finite-size charge corrections, 16 runs: 1 to 3 s each on 4 vCPUs (AMD EPYC), summing to 36 s.", "Its runs, timed or not, include those on the perfect crystal, and the semilocal search for the defect's structures."]}}